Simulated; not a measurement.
{"formula": "Ca4Pd2Zn3", "space_group": "C2/m", "property": "plasma frequency and Fermi velocity", "method": {"name": "r²SCAN", "program": "The DFT code and BoltzTraP2 26.3.1", "known_error": "In our tests on 28 metals, its plasma frequencies missed the measured ones by 13% in the median and were mostly too high, most of all in the magnets Fe and FeSn, at 1.7 and 2.6 times the measured."}, "notes": ["BoltzTraP2 interpolated the bands from 2118 irreducible k-points. The sums over the Fermi surface are at 300 K, without spin–orbit coupling. The plasma frequency is Drude's, unscreened. All electrons are taken to have one mean free path λ, which isn't calculated. Correlations that make electrons heavier are left out."], "values": {"plasma_frequency_eV": 3.62, "rms_fermi_velocity_1e5_m_per_s": 4.84, "resistivity_times_mean_free_path_1e-16_ohm_m2": 19.7, "lowest_plasma_frequency_eV": 3.08, "highest_plasma_frequency_eV": 4.02, "resistivity_times_mean_free_path_along_best_axis_1e-16_ohm_m2": 16.7, "resistivity_times_mean_free_path_along_worst_axis_1e-16_ohm_m2": 25.3}, "structure": {"cell": {"a": 15.752, "b": 4.062, "c": 7.111, "beta": 109.51}, "sites": [["Ca", "4i", 0.2305, 0, 0.1898], ["Ca", "4i", 0.4254, 0, 0.6294], ["Pd", "4i", 0.4052, 0, 0.0481], ["Zn", "2a", 0, 0, 0], ["Zn", "4i", 0.0972, 0, 0.7303]], "relaxed_in": "r²SCAN", "starting_structure": "a calculated one from the Alexandria database"}, "ground_state": {"method": "r²SCAN", "program": "dft", "energy_above_hull_meV_per_atom": 49, "magnetic_order": "none"}, "notes_on_the_results": {"notes": ["The plasma frequency is 4.02 eV along b, 3.71 at 22° from c and 3.08 at 14° from [101], with a root mean square of 3.62. On their own k-mesh, these sums have 0.51 states per eV and atom at the Fermi level.", "The resistivity times λ is 16.7 × 10⁻¹⁶ Ω m² along b, 19.1 at 23° from [10−1] and 25.3 at 20° from [101], with a harmonic mean of 19.7."]}, "run_times": {"this_property": ["r²SCAN single point with band energies, 8 runs (9 atoms, 225 k-points): from 12 s (bands at 320 k-points) to 31 s (bands at 1,059 k-points) on 16 vCPUs (AMD EPYC), summing to 2.8 min.", "BoltzTraP2, band interpolation and Boltzmann transport, 4 runs (9 atoms): from 3 s (4 bands, 112 irreducible k-points) to 25 s (5 bands, 2,118 irreducible k-points) on 4 vCPUs (AMD EPYC), summing to 39 s.", "Together these used 47 vCPU-minutes."]}}